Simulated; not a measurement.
{"formula": "CsAgLaBr6", "space_group": "C2", "property": "orbital make-up of the electronic states", "method": {"name": "r²SCAN+rVV10, with Löwdin's projections of the states", "program": "our DFT code", "known_error": "In our tests on 61 crystals, our DFT code and VASP agreed within 0.05 eV on a centre and 1 point on a share nine times in ten, but another choice of orbitals often changes a share by 10 to 60% of itself, and typically moves a centre by 0.1 eV, or by 0.3 for an early metal's d and 0.7 for a metal's p."}, "notes": ["Our DFT code projects the states on free atoms' orbitals, made orthogonal by Löwdin's method, and our own script averages over energy, so counts and shares are approximate.", "A shell's centre is the mean energy of the middle 80% of its filled states, over all its element's atoms, and its marks are the means around their 10% and 90% points. Its count includes its share of the bonds, so a formally empty shell has one too.", "Energies are from the valence-band top, and states are counted down to −12 eV, or −17 for Cs 5p, La 5d and Br 4p. A shell may have gaps between its marks, so its centre is a mean and needn't be a level. Weight in a distant band can pull a mark far out, and the centre too.", "The shares of the highest filled and the lowest empty state are means over any states that are degenerate with them. Those within 0.3 eV can differ, since a flatter band nearby can outweigh that state.", "The rest of the states lies in shells that aren't named, such as most elements' outer s, or in no orbital, as between the atoms. Most metals' empty p shells aren't projected on, so their neighbours' counts and shares take in part of that weight.", "The empty d shell of Cs isn't projected on, so the other atoms' shares take in part of that weight.", "The d shell of La is wide enough to take in part of the neighbours' states, so its weight in the filled states can be too high.", "The f shell of La is empty in the free atom, so its count is mixed in from other states, and its weight in the filled states depends much on the projection.", "These states are calculated without spin–orbit coupling, which would split Br 4p and Cs 5p.", "The remaining notes are on the crystal's structure and ground state.", "Without a U, the gap in r²SCAN+rVV10 of a compound with moments on an open d shell can be several times too narrow.", "r²SCAN+rVV10 can choose the wrong magnetic order, or give one to a crystal that really has none."], "caution": "The crystal's structure or ground state is in some doubt; see the notes after the results.", "structure": {"cell": {"a": 7.615, "b": 11.337, "c": 8.349, "beta": 97.64}, "sites": [["Cs", "2a", 0, 0, 0], ["Ag", "2b", 0, 0.2783, 0.5], ["La", "2b", 0, 0.6513, 0.5], ["Br", "4c", 0.154, 0.44, 0.6875], ["Br", "4c", 0.1866, 0.1194, 0.6717], ["Br", "4c", 0.2127, 0.773, 0.7581]], "relaxed_in": "r²SCAN+rVV10", "starting_structure": "a calculated one from the Alexandria database"}, "values": {"filled_shells": {"Cs 5p": {"electrons_per_atom": 6.0, "centre_eV": -7.01, "lower_mark_eV": -7.1, "upper_mark_eV": -6.9}, "Ag 4d": {"electrons_per_atom": 9.6, "centre_eV": -3.4, "lower_mark_eV": -4.4, "upper_mark_eV": -1.4}, "La 5d": {"electrons_per_atom": 1.6, "centre_eV": null, "lower_mark_eV": null, "upper_mark_eV": -1.2}, "La 4f": {"electrons_per_atom": 0.2, "centre_eV": -1.23, "lower_mark_eV": -2.2, "upper_mark_eV": -0.7}, "Br 4p": {"electrons_per_atom": 5.5, "centre_eV": -1.64, "lower_mark_eV": -3.3, "upper_mark_eV": -0.7}}, "shares_within_0.3_eV_of_the_valence_band_top_percent": {"Br 4p": 75, "Ag 4d": 22, "La 5d": 1, "the rest": 2}, "shares_within_0.3_eV_of_the_conduction_band_bottom_percent": {"Br 4p": 68, "Ag 4d": 28, "La 5d": 1, "the rest": 2}, "shares_of_the_highest_filled_state_percent": {"Br 4p": 76, "Ag 4d": 21, "La 5d": 1, "the rest": 2}, "shares_of_the_lowest_empty_state_percent": {"Br 4p": 67, "Ag 4d": 29, "La 5d": 1, "the rest": 3}}, "ground_state": {"method": "r²SCAN+rVV10", "program": "our DFT code", "energy_above_hull_meV_per_atom": 131, "magnetic_order": "antiferromagnetic"}, "notes_on_the_results": {"notes": ["Part of La 5d lies far down, among the s bands, which pull its lower mark down to −13.3 eV, and can pull its centre too, which comes out at −3.20 eV, so neither is given as a value.", "The highest energy at which Cs 5p holds most of the states is −6.92 eV, and the next band begins 2.10 eV above that.", "The remaining notes are on the crystal's structure and ground state.", "The crystal's relaxation moved far from the starting structure."]}, "run_times": {"this_property": ["Our DFT code, r²SCAN+rVV10 single point with density of states (18 atoms, 60 k-points, 280-point k-mesh for the density of states, spin-polarised): 6.4 min on 16 vCPUs (Intel Xeon)."]}}